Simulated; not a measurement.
{"formula": "RbVF4", "space_group": "Cmmm", "property": "orbital make-up of the electronic states", "method": {"name": "r²SCAN+U (U = 1 eV on V), with Löwdin's projections of the states", "program": "our DFT code", "known_error": "In our tests on eleven compounds of Cr to Ni, VASP's U, which acts on other orbitals than our DFT code's, gave the d states 1 to 9 points more of the valence edge, in one made the lowest empty state another band's, and moved the d states' centre up by up to 0.4 eV and the anion's p down by up to 0.6 in the five where those were compared, while another choice of orbitals often changes a share by 10 to 60% of itself."}, "notes": ["Our DFT code projects the states on free atoms' orbitals, made orthogonal by Löwdin's method, and our own script averages over energy, so counts and shares are approximate.", "A shell's centre is the mean energy of the middle 80% of its filled states, over all its element's atoms, and its marks are the means around their 10% and 90% points. Its count includes its share of the bonds, so a formally empty shell has one too.", "What a shell has below the lowest energy that is counted, as in the 2s bands of N, O and F, is left out, so its count can be short.", "Energies are from the valence-band top, and states are counted down to −12 eV, or −17 for Rb 4p. A shell may have gaps between its marks, so its centre is a mean and needn't be a level. Weight in a distant band can pull a mark far out, and the centre too.", "The U lowers the filled states of the shell that it acts on and raises the empty ones, so these figures depend on its size.", "The shares of the highest filled and the lowest empty state are means over any states that are degenerate with them. Those within 0.3 eV can differ, since a flatter band nearby can outweigh that state.", "The rest of the states lies in shells that aren't named, such as most elements' outer s, or in no orbital, as between the atoms. Most metals' empty p shells aren't projected on, so their neighbours' counts and shares take in part of that weight.", "These states are calculated without spin–orbit coupling, which would split Rb 4p.", "The remaining notes are on the crystal's structure and ground state.", "In our tests on five chlorides and bromides, the gap in r²SCAN with a U was up to 1.5 eV too narrow. We have tested no fluoride, whose gap may be several eV too narrow.", "r²SCAN+U can choose the wrong magnetic order, or give one to a crystal that really has none.", "With a U, an order of the d orbitals can distort a crystal far more than it really does."], "caution": "The crystal's structure or ground state is in some doubt; see the notes after the results.", "values": {"filled_shells": {"Rb 4p": {"electrons_per_atom": 6.0, "centre_eV": -10.36, "lower_mark_eV": -10.6, "upper_mark_eV": -10.1}, "V 3d": {"electrons_per_atom": 2.9, "centre_eV": -2.47, "lower_mark_eV": -6.4, "upper_mark_eV": 0.0}, "F 2p": {"electrons_per_atom": 5.7, "centre_eV": -4.78, "lower_mark_eV": -6.4, "upper_mark_eV": -3.7}}, "shares_within_0.3_eV_of_the_valence_band_top_percent": {"V 3d": 80, "F 2p": 19, "the rest": 2}, "shares_within_0.3_eV_of_the_conduction_band_bottom_percent": {"V 3d": 87, "F 2p": 11, "the rest": 2}, "shares_of_the_highest_filled_state_percent": {"V 3d": 79, "F 2p": 20, "the rest": 2}, "shares_of_the_lowest_empty_state_percent": {"V 3d": 88, "F 2p": 11, "the rest": 1}}, "structure": {"cell": {"a": 5.5, "b": 5.529, "c": 6.426}, "sites": [["Rb", "2a", 0, 0, 0], ["V", "2c", 0.5, 0, 0.5], ["F", "4f", 0.25, 0.25, 0.5], ["F", "4l", 0, 0.5, 0.2054]], "relaxed_in": "r²SCAN+U (U = 1 eV on V)", "starting_structure": "a calculated one from the Materials Cloud three-dimensional crystals database, as copied in the data set Massive Atomic Diversity"}, "ground_state": {"method": "r²SCAN+U", "program": "our DFT code", "energy_above_hull_meV_per_atom": 28, "magnetic_order": "antiferromagnetic"}, "notes_on_the_results": {"notes": ["The highest energy at which Rb 4p holds most of the states is −10.06 eV, and the next band begins 2.55 eV above that.", "The remaining notes are on the crystal's structure and ground state.", "The crystal's structure is within 0.1 Å of space group P4/mmm.", "The crystal's relaxation began in space group P4/mmm with 6 atoms in the primitive cell, and didn't keep that symmetry.", "The crystal lies 28 meV per atom above another structure of this formula, one built by analogy with a form of RbMnF₄, in space group Pbcm.", "The electrons with a U may settle in several states, and this is the lowest that a search found in this cell."]}, "run_times": {"this_property": ["Our DFT code, r²SCAN+U single point with density of states (12 atoms, 5×5×5 k-mesh, 11×11×11 k-mesh for the density of states, spin-polarised): 31 s on 16 vCPUs (AMD EPYC)."]}}